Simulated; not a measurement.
{"formula": "Na2CuGaF7", "space_group": "C2/c", "property": "refractive index and optical absorption", "method": {"name": "r²SCAN by independent particles, moved to HSE06's gap, without excitons, local fields, phonons or spin–orbit coupling", "program": "dft", "known_error": "We have no test on magnets, and in our tests on 54 other crystals with direct gaps over 1.2 eV, it missed the refractive index measured below the gap by 3% on average."}, "notes": ["The onsets share the error of HSE06's gap. In our tests on 44 magnetic insulators of 3d metals, HSE06 missed the measured gap, mostly an edge of absorption, by 0.7 eV on average, and was usually too wide.", "Coordinates of k are in the reciprocal axes of the conventional cell.", "The remaining notes are on the crystal's structure and ground state.", "r²SCAN can choose the wrong magnetic order, or give one to a crystal that really has none."], "caution": "Some of these results are doubtful; see the notes after them.", "values": {"refractive_index_at_long_wavelengths": 1.4, "electronic_permittivity": 1.97, "refractive_index_at_589_nm": 1.41, "refractive_index_at_589_nm_by_polarisation": {"nearly perpendicular to the ab plane": 1.4, "along b": 1.4, "at 3° from a": 1.43}, "birefringence_at_long_wavelengths": 0.025, "birefringence_at_589_nm": 0.027, "abbe_number": 76, "onset_of_direct_absorption_at_1_per_μm_eV": 4.77, "onset_above_band_gap_eV": 0.11, "onset_of_direct_absorption_at_10_per_μm_eV": 6.27, "direct_absorption_at_589_nm_per_μm": 0, "efficiency_of_an_ideal_solar_cell_0.5_μm_thick_by_direct_absorption_percent": 0.0}, "structure": {"cell": {"a": 12.257, "b": 7.284, "c": 12.824, "beta": 109.76}, "sites": [["Na", "4a", 0, 0, 0], ["Na", "4e", 0, 0.2256, 0.25], ["Na", "8f", 0.2492, 0.4607, 0.256], ["Cu", "4b", 0, 0.5, 0], ["Cu", "4c", 0.25, 0.25, 0], ["Ga", "4d", 0.25, 0.25, 0.5], ["Ga", "4e", 0, 0.7542, 0.25], ["F", "8f", 0.045, 0.0558, 0.673], ["F", "8f", 0.0527, 0.4346, 0.6788], ["F", "8f", 0.0899, 0.3139, 0.4605], ["F", "8f", 0.1229, 0.3254, 0.0454], ["F", "8f", 0.1579, 0.2384, 0.8467], ["F", "8f", 0.2038, 0.023, 0.5387], ["F", "8f", 0.2103, 0.1903, 0.3462]], "relaxed_in": "r²SCAN", "starting_structure": "a calculated one from the Materials Project"}, "ground_state": {"method": "r²SCAN", "program": "dft", "energy_above_hull_meV_per_atom": 10, "magnetic_order": "antiferromagnetic"}, "notes_on_the_results": {"notes": ["Every transition is moved up by 3.49 eV, which makes the least direct gap 4.74 eV, as in HSE06. The band gap in HSE06 is 4.66 eV, and without phonons nothing is absorbed between the two.", "The transition across r²SCAN's least direct gap, at the zone-boundary point k = (0.5, 0.5, 0), is forbidden or nearly so: its Kane energy 2|p|²/m is under 0.01 eV. No transition at that point up to 3.0 eV higher has a mean Kane energy of 1 eV.", "Some polarisation reaches 1 per μm at 4.76 eV, and at 4.89 eV all of them do, a spread of 0.13 eV. The first polarisation lies at 4° from a and the last along b, 90° apart. In between, the strongest absorption falls back to 1.3 per μm, at 4.86 eV.", "Up to 12 eV, the mean ε₂, smoothed by 0.1 eV, has peaks of 0.18 at 4.9 eV, 0.24 at 5.6 eV, 0.55 at 6.3 eV and 0.52 at 8.5 eV.", "The shift exceeds the gap that it corrects, so the strength of the absorption near the edge is uncertain. Where that absorption is strong, the index is uncertain too, even at long wavelengths. In a magnet one shift for all transitions is crude, and those within an ion's own shell, which colour many such crystals, are missing.", "The remaining notes are on the crystal's structure and ground state.", "Without a U, the gap in r²SCAN of a compound with moments on an open d shell can be several times too narrow."]}, "run_times": {"this_property": ["HSE06 single point with band energies (44 atoms, 15 k-points, bands at 7 k-points, spin-polarised): 89 s on 32 vCPUs (AMD EPYC).", "r²SCAN single point with independent-particle optics (44 atoms, 72 k-points, 36-point k-mesh for the optics, 319 bands, k·p interpolation between the k-points, spin-polarised): 2.4 min on 16 vCPUs (AMD EPYC).", "r²SCAN single point with independent-particle optics (44 atoms, 72 k-points, 1 k-point for the optics, 55 empty bands, spin-polarised): 2.9 min on 16 vCPUs (AMD EPYC).", "Together these used 2.2 vCPU-hours."]}}